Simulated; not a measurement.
{"formula": "MoN", "space_group": "P6_3/mmc", "property": "dilute substitutional solute", "of": {"solute": "Si"}, "method": {"name": "r²SCAN supercell, relaxed in a fixed cell and corrected for its strain", "program": "dft", "known_error": "In pure non-magnetic metals, plain r²SCAN missed 22 measured heats of solution by 0.13 eV on average and up to 0.5, 32 changes of volume by 0.6 Å³ and up to 3.8, with transition metals' the worst, and 18 bindings with a vacancy by 0.07 eV and up to 0.2, and all three heats at saturation were 0.3 to 0.7 eV too high; no compound was checked."}, "notes": ["One atom of Si took the place of one of Mo or N in a supercell of 96 atoms that repeats every 9.9 Å, and the atoms were relaxed in the fixed cell. Each of three unlike sites was calculated.", "No site between the atoms was calculated. Each relaxation kept its starting symmetry, so a lower form with less would have been missed. Zero-point motion and the entropy of vibrations are left out.", "An element's sites are numbered in the order in which the structure lists them."], "caution": "The crystal's structure or ground state is in some doubt; see the notes after the results.", "structure": {"cell": {"a": 2.846, "c": 11.392}, "sites": [["Mo", "2a", 0, 0, 0], ["Mo", "2b", 0, 0, 0.25], ["N", "4f", "1/3", "2/3", 0.1302]], "relaxed_in": "r²SCAN", "starting_structure": "a calculated one from the Materials Project"}, "values": {"replaces": "Mo", "site": ["Mo", "2b", 0, 0, 0.25], "heat_of_solution_from_its_element_eV": 1.98, "chemical_potential_of_the_replaced_atom_for_that_heat_from_its_element_eV": 0.0, "heat_of_solution_at_saturation_eV": 3.65, "change_of_volume_Å3_per_solute_atom": -3.6}, "ground_state": {"method": "r²SCAN", "program": "dft", "energy_above_hull_meV_per_atom": 47, "magnetic_order": "none"}, "notes_on_the_results": {"notes": ["Its heat of solution on Mo2 is 1.98 eV, counted from Si (space group Fd-3m). That is for the growth of the host that favours the solute most, with a chemical potential, counted from the element at 0 K, of 0.00 eV for Mo, in equilibrium with solid Mo₅N₆ (structure by analogy). It would be 2.41 eV on N and 2.78 eV on Mo1, in the growth that favours each. At saturation the heat on Mo2 is 3.65 eV, with chemical potentials, counted from the elements at 0 K, of −1.67 eV for Si and 0.00 eV for Mo, in equilibrium with elemental Mo and solid MoSi₂N₄ from our own calculations. The higher that is, the less dissolves. The host lies 47 meV per atom above its competing phases, which set the chemical potentials. Its own atoms' are on average that much higher, and one element's may be several times that, which would shift the heats.", "Relaxing moves the nearest atoms: 6 N by 0.12 Å inwards on average. By the cell's stress and the host's bulk modulus, each atom of Si would shrink the crystal by 3.6 Å³, or 36% of a mean atom's volume. For the fixed cell's strain, 0.01 eV has been taken off its energy there. No moment was put on the solute.", "The remaining notes are on the crystal's structure and ground state.", "Another structure of this formula, a measured one (COD 1532798) in space group P6_3mc, lies 14 meV per atom below the crystal."]}, "run_times": {"this_property": ["Choice of a supercell: 2 s on 16 vCPUs (Intel Xeon).", "r²SCAN single point, 3 runs (8 atoms, 2,160 k-points): 9 to 11 s each on 4 vCPUs (AMD EPYC), summing to 30 s.", "r²SCAN single point, 6 runs (96 atoms): from 52 s (3×3×3 k-mesh, spin-polarised) to 2.4 min (180 k-points) on 16 vCPUs (AMD EPYC), summing to 9.9 min.", "r²SCAN relaxation in a fixed cell, 6 runs (96 atoms, 3×3×3 k-mesh): from 33 s (4 steps) to 1.8 min (5 steps) on 16 vCPUs, summing to 6.8 min.", "Together these used 4.5 vCPU-hours.", "Its runs, timed or not, include those on the perfect crystal, but not any shared ones behind its elements' energies and its competing phases."]}}